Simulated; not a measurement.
{"material": "amorphous Si₅₉N₃₆C₅ at 2.618 g/cm³", "nominal_atomic_percent": {"C": 5.0, "N": 36.0, "Si": 59.0}, "how_its_cells_were_made": "Learned potentials (NEPs) cooled 6 melts of about 100 atoms (starting temperature 3400 to 4100 K) at 7.4 to 35 K/ps, at the stated density. Of several coolings of each, the amorphous one of lowest energy was annealed by the learned potential PET-MAD. The amorphous ones were 3 from NEP89 and 3 from the NEP fitted to PBEsol. VASP, in r²SCAN+rVV10 without spin, then relaxed each glass's atoms at 0 K. Springs hindered gas molecules from forming while it was hot. The density is an input. So fast a quench leaves far more dangling bonds than a real film has, and the composition may really crystallise or unmix.", "cell": "Number 6 of 6. One cell's values scatter about the glass's.", "atoms_in_the_cell": {"C": 5, "N": 36, "Si": 59}, "structure": {"method": "A learned potential's quench, last relaxed in r²SCAN+rVV10 by our DFT code.", "cubic_cell_side_angstrom": 11.211, "positions_angstrom": {"C": [[9.34, 5.42, 3.17], [3.65, 5.89, 2.79], [9.62, 9.0, 8.02], [1.03, 7.51, 8.74], [10.53, 7.99, 2.19]], "N": [[7.9, 7.16, 1.13], [7.92, 9.56, 5.22], [7.28, 7.58, 3.79], [6.43, 1.85, 8.31], [7.44, 7.27, 6.87], [5.92, 8.99, 0.11], [0.17, 4.73, 9.72], [4.18, 3.8, 1.02], [5.98, 10.67, 4.16], [3.22, 10.95, 3.55], [0.86, 6.09, 3.92], [5.22, 6.4, 8.29], [0.84, 5.49, 1.15], [1.96, 3.6, 2.87], [1.81, 8.05, 0.33], [0.82, 10.03, 10.08], [9.59, 6.17, 8.2], [4.86, 3.98, 9.42], [9.24, 4.91, 0.2], [2.28, 3.14, 10.45], [9.48, 9.61, 11.04], [7.76, 7.18, 9.84], [4.8, 2.27, 3.29], [10.48, 7.24, 10.63], [3.77, 8.28, 9.38], [9.77, 7.49, 5.17], [7.83, 9.81, 2.07], [2.92, 1.35, 1.48], [2.87, 5.81, 10.16], [6.38, 4.97, 2.52], [3.43, 10.35, 11.06], [5.35, 0.02, 1.63], [7.3, 0.29, 10.89], [4.75, 1.54, 10.56], [5.4, 6.15, 0.04], [5.51, 10.52, 9.14]], "Si": [[10.68, 8.91, 9.74], [6.67, 10.41, 0.9], [10.17, 4.58, 1.65], [5.29, 10.08, 7.47], [9.93, 2.18, 1.84], [1.29, 2.06, 9.44], [0.02, 2.69, 7.45], [1.62, 4.71, 10.67], [11.17, 0.43, 7.18], [2.37, 7.46, 9.97], [6.57, 5.8, 7.31], [10.47, 6.85, 3.67], [1.66, 3.42, 6.05], [5.58, 4.43, 5.71], [3.92, 5.91, 4.6], [8.55, 4.71, 8.2], [7.64, 1.33, 7.06], [0.04, 0.82, 3.3], [5.14, 3.05, 7.93], [3.3, 7.97, 5.74], [6.09, 0.83, 9.7], [3.05, 2.12, 7.41], [2.58, 10.17, 4.99], [3.19, 11.0, 7.08], [3.43, 2.82, 2.28], [6.25, 3.41, 3.54], [10.42, 1.75, 10.8], [9.59, 3.78, 4.25], [4.03, 3.08, 10.65], [4.65, 9.48, 10.22], [6.57, 7.43, 11.14], [0.75, 2.92, 4.0], [9.1, 3.23, 6.53], [1.84, 9.81, 0.32], [1.9, 5.34, 2.67], [1.99, 0.09, 2.3], [1.31, 7.56, 6.94], [7.17, 9.42, 3.64], [0.38, 7.27, 0.91], [9.14, 8.85, 1.38], [10.59, 8.62, 6.25], [9.79, 3.88, 10.07], [9.16, 10.87, 8.08], [4.1, 0.53, 0.57], [11.02, 6.29, 9.13], [8.49, 7.53, 8.25], [7.64, 6.2, 2.71], [8.21, 2.02, 3.49], [8.88, 6.53, 11.01], [4.87, 0.42, 3.25], [8.95, 11.18, 10.39], [4.6, 5.64, 9.75], [4.5, 7.92, 7.8], [4.9, 5.3, 1.58], [1.51, 11.03, 8.81], [6.76, 10.77, 5.76], [0.2, 10.53, 5.14], [1.66, 5.76, 5.47], [8.07, 7.84, 5.34]]}}, "density": {"method": "It's an input.", "g_per_cm3": 2.62}, "pressure": {"method": "The static pressure at that density, in r²SCAN+rVV10 by our DFT code.", "known_error": "It was within 1.5 GPa of VASP's in 19 films. It depends on the quench, and isn't a prediction of a deposited film's stress.", "gpa": -4.2}, "thermal_conductivity": {"method": "Calculated by the harmonic theory of Allen and Feldman, in r²SCAN+rVV10 without spin, by our plane-wave PAW DFT code. That relaxed the cell's atoms again at its volume, to 0.003 eV/Å, and found its force constants by perturbation theory, at 500 eV and the k-point (¼, ¼, ¼). They were interpolated to 4×4×4 wavevectors. The long-ranged forces of the Born charges are left out in this cell, where the filled and empty levels at that k-point, which may be a defect's, lie within 0.5 eV, and the levels there are smeared by 0.05 eV. A mode's diffusivity sums its couplings to the others by the heat flux, and we gave that sum's delta function a Gaussian's standard deviation of 1.5 meV, which is four spacings of the lower half of the modes. The modes have Bose–Einstein statistics, and the structure is frozen at every temperature. Anharmonicity, the long free paths of sound waves, any electrons' heat and a film's interfaces are left out.", "known_error": "It failed its check, and can read far too low. For 17 films of silicon nitride, silicon and carbon at room temperature, it gave a median 0.7 of the measured value, and 0.4 to 1.0 for eight in ten. It told them apart no better than one constant does. Hydrogenated silicon came out at a third of the measured value, and a bulk diamond-like carbon at under a tenth. Three carbon films read 0.8 to 1.5 at room temperature, and 0.4 to 0.9 at 100 K.", "cautions": ["Some of these results are doubtful; see the notes after them."], "at_300_k_w_per_m_k": 0.981, "along_x_y_and_z_at_300_k_w_per_m_k": [0.917, 1.02, 1.01], "by_temperature_w_per_m_k": {"100 K": 0.434, "150 K": 0.655, "200 K": 0.807, "250 K": 0.91, "300 K": 0.981, "400 K": 1.07, "500 K": 1.12, "600 K": 1.15}, "notes_on_the_results": {"cautions": ["In this cell, halving or doubling the Gaussian changes the value at 100 K by 17%."]}}, "run_times": ["r²SCAN+rVV10 relaxation, perturbation theory and Allen–Feldman sums in our DFT code (100 atoms): 461 s on 16 vCPUs (AMD EPYC)."]}